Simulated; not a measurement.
{"series": "CHCCHCHCC* → CCCHCHCC* + H*, on the clean faces of conductors", "what_changes": "the face", "about": "These values are gathered from the members' own records, and the series may have further members that aren't given here. A pair of members is compared in the methods that have both. The methods disagree on it if two put it in opposite orders, each by more than any stated margin, and it's otherwise too close to tell if one is within that margin. Signs are counted likewise. A percentage is null where the mean size is within the margin. Agreement between methods doesn't show that they're right.", "quantities": [{"quantity": "the reaction's energy, in eV", "methods_and_checks": ["Plane-wave PAW DFT. rev-vdW-DF2 made the structures and vibrations, from starts that learned potentials proposed, and r²SCAN+rVV10, optB88-vdW and RPBE are single points on those structures. optB88-vdW is close kin to rev-vdW-DF2, so their agreement shows little, and RPBE has no dispersion, so it binds large fragments too weakly. A star marks what is adsorbed. Each fragment is alone in its cell on a clean face, where a film that grows is crowded and rough. Energies are electronic, with no zero-point energy unless they say so. Against 9 binding energies of H, O and small molecules on Ru, Rh and Ir, derived from measurements, the mean absolute error was 0.33 eV (29% of the mean size) in rev-vdW-DF2, 0.49 (43%) in r²SCAN+rVV10, 0.33 (29%) in optB88-vdW and 0.29 (25%) in RPBE. In rev-vdW-DF2, all of them were too strong. RPBE's error is mostly that of NH₃ and two alkanes, which it binds too weakly or not at all. In rev-vdW-DF2, 7 differences between them of over 0.2 eV (0.61 on average) were 25% off, and 100% had the right sign. So rev-vdW-DF2 missed our pass mark (0.2 eV and 25%, with differences under 50% off and 85% right in sign). Trends between faces are barely tested. No measured case had a halogen, a precursor or a large ligand, or was on Mo or a compound."], "members": [{"member": "Mo(110)", "rev-vdW-DF2": 0.05, "r²SCAN+rVV10": 0.0, "optB88-vdW": 0.08, "RPBE": 0.09}, {"member": "Mo(111)", "rev-vdW-DF2": -0.22, "r²SCAN+rVV10": -0.27, "optB88-vdW": -0.22, "RPBE": -0.25}, {"member": "Rh(100)", "rev-vdW-DF2": 0.11, "r²SCAN+rVV10": 0.01, "optB88-vdW": 0.17, "RPBE": 0.17}], "agreement": {"margin": 0.05, "all methods but RPBE": {"on_each_member's_sign": {"agree": 1, "disagree": 0, "too_close_to_tell": 2}, "on_each_pair's_order": {"agree": 2, "disagree": 0, "too_close_to_tell": 1}}, "all methods": {"on_each_member's_sign": {"agree": 1, "disagree": 0, "too_close_to_tell": 2}, "on_each_pair's_order": {"agree": 2, "disagree": 0, "too_close_to_tell": 1}}, "r²SCAN+rVV10 against rev-vdW-DF2": {"on_each_member's_sign": {"agree": 1, "disagree": 0, "too_close_to_tell": 2}, "on_each_pair's_order": {"agree": 2, "disagree": 0, "too_close_to_tell": 1}, "mean_difference": -0.0667, "mean_absolute_difference_as_percent_of_the_mean_size": 52.6, "mean_absolute_difference_in_changes_between_members_as_percent_of_their_mean_size": 15.2}, "optB88-vdW against rev-vdW-DF2": {"on_each_member's_sign": {"agree": 2, "disagree": 0, "too_close_to_tell": 1}, "on_each_pair's_order": {"agree": 3, "disagree": 0}, "mean_difference": 0.03, "mean_absolute_difference_as_percent_of_the_mean_size": 23.7, "mean_absolute_difference_in_changes_between_members_as_percent_of_their_mean_size": 18.2}, "RPBE against rev-vdW-DF2": {"on_each_member's_sign": {"agree": 2, "disagree": 0, "too_close_to_tell": 1}, "on_each_pair's_order": {"agree": 3, "disagree": 0}, "mean_difference": 0.0233, "mean_absolute_difference_as_percent_of_the_mean_size": 34.2, "mean_absolute_difference_in_changes_between_members_as_percent_of_their_mean_size": 27.3}}}, {"quantity": "the barrier, as the rise from the reactants to the highest of them, the top and the products, in eV", "methods_and_checks": ["Plane-wave PAW DFT. rev-vdW-DF2 made the structures and vibrations, from starts that learned potentials proposed, and r²SCAN+rVV10, optB88-vdW and RPBE are single points on those structures. optB88-vdW is close kin to rev-vdW-DF2, so their agreement shows little, and RPBE has no dispersion, so it binds large fragments too weakly. A star marks what is adsorbed. Each fragment is alone in its cell on a clean face, where a film that grows is crowded and rough. Energies are electronic, with no zero-point energy unless they say so. Against 15 barriers of small molecules on Ru, Rh, Ir and NiAl, derived from measurements (three are those of functionals that match molecular beams, one of them RPBE), the mean absolute error was 0.41 eV (46% of the mean size) in rev-vdW-DF2, 0.50 (55%) in r²SCAN+rVV10, 0.35 (39%) in optB88-vdW and 0.16 (18%) in RPBE. On average rev-vdW-DF2 put the 7 from the gas 0.56 eV (77%) too low, the 5 splittings on the surface 0.29 eV (31%) too low and the 3 recombinations 0.28 eV (22%) too high. In rev-vdW-DF2, 29 differences between them of over 0.2 eV (0.87 on average) were 58% off, and 86% had the right sign. So rev-vdW-DF2 missed our pass mark (0.2 eV and 25%, with differences under 50% off and 85% right in sign). RPBE met it. Trends between faces are barely tested. No measured case had a halogen, a precursor or a large ligand, or was on Mo or a silicide."], "members": [{"member": "Mo(110)", "rev-vdW-DF2": 1.12, "r²SCAN+rVV10": 1.11, "optB88-vdW": 1.21, "RPBE": 1.26}, {"member": "Mo(111)", "rev-vdW-DF2": 0.54, "r²SCAN+rVV10": 0.54, "optB88-vdW": 0.58, "RPBE": 0.55}, {"member": "Rh(100)", "rev-vdW-DF2": 0.78, "r²SCAN+rVV10": 0.75, "optB88-vdW": 0.86, "RPBE": 0.84}], "agreement": {"margin": 0.05, "all methods but RPBE": {"on_each_member's_sign": {"agree": 3, "disagree": 0}, "on_each_pair's_order": {"agree": 3, "disagree": 0}}, "all methods": {"on_each_member's_sign": {"agree": 3, "disagree": 0}, "on_each_pair's_order": {"agree": 3, "disagree": 0}}, "r²SCAN+rVV10 against rev-vdW-DF2": {"on_each_member's_sign": {"agree": 3, "disagree": 0}, "on_each_pair's_order": {"agree": 3, "disagree": 0}, "mean_difference": -0.0133, "mean_absolute_difference_as_percent_of_the_mean_size": 1.6, "mean_absolute_difference_in_changes_between_members_as_percent_of_their_mean_size": 5.2}, "optB88-vdW against rev-vdW-DF2": {"on_each_member's_sign": {"agree": 3, "disagree": 0}, "on_each_pair's_order": {"agree": 3, "disagree": 0}, "mean_difference": 0.07, "mean_absolute_difference_as_percent_of_the_mean_size": 8.6, "mean_absolute_difference_in_changes_between_members_as_percent_of_their_mean_size": 8.6}, "RPBE against rev-vdW-DF2": {"on_each_member's_sign": {"agree": 3, "disagree": 0}, "on_each_pair's_order": {"agree": 3, "disagree": 0}, "mean_difference": 0.07, "mean_absolute_difference_as_percent_of_the_mean_size": 8.6, "mean_absolute_difference_in_changes_between_members_as_percent_of_their_mean_size": 22.4}}}]}